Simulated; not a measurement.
{"formula": "Ca2Pd3PtAl4", "space_group": "P-4m2", "property": "relaxed structure and formation energy", "method": {"name": "r²SCAN", "program": "dft", "known_error": "On alloys and other crystals with few anions or none in our tests, it missed measured formation enthalpies by 0.05 eV per atom and volumes by 1.5% on average. Its competing phases and elements may have used any of our builds. Put on one zero, their energies agreed within 0.13 meV per atom in nine of ten, but about one magnetic run in fifty ended in another state."}, "notes": ["A learned potential took the relaxation's first steps, and DFT finished it. No distortion of lower symmetry was looked for, except any that an order of spins or orbitals brings, so the crystal may be unstable against one.", "The values with spin–orbit coupling rest on a further run, with no atom moved. All the others leave it out.", "The hull is built from a list of measured and predicted phases of these elements, in the same method. Most of those were relaxed by a learned potential and then loosely by DFT, which in a few left the potential's cell as it was.", "In our tests the cohesive energies of 22 transition metals missed by 0.4 eV per atom on average, and a compound carries its elements' errors in proportion.", "The states at the Fermi level are averaged over about 0.1 eV.", "A label such as Pd1 counts that element's sites, in the structure's order.", "Our list of phases has no other structure of this formula, so none was compared."], "structure": {"cell": {"a": 4.334, "c": 10.031}, "sites": [["Ca", "2g", 0, 0.5, 0.2438], ["Pd", "1a", 0, 0, 0], ["Pd", "2g", 0, 0.5, 0.6311], ["Pt", "1b", 0.5, 0.5, 0], ["Al", "1c", 0.5, 0.5, 0.5], ["Al", "1d", 0, 0, 0.5], ["Al", "2g", 0, 0.5, 0.8778]], "relaxed_in": "r²SCAN", "before_relaxation": {"source": "a calculated one from the Alexandria database", "space_group": "P-4m2", "cell": {"a": 4.354, "c": 10.124}, "sites": [["Ca", "2g", 0, 0.5, 0.2431], ["Pd", "1a", 0, 0, 0], ["Pd", "2g", 0, 0.5, 0.6312], ["Pt", "1b", 0.5, 0.5, 0], ["Al", "1c", 0.5, 0.5, 0.5], ["Al", "1d", 0, 0, 0.5], ["Al", "2g", 0, 0.5, 0.8773]]}}, "values": {"formation_energy_eV_per_atom": -0.868, "energy_above_hull_meV_per_atom": 44, "cohesive_energy_eV_per_atom": 4.52, "band_gap_eV": 0.0, "states_at_fermi_level_per_eV_per_atom": 0.47, "unenhanced_sommerfeld_coefficient_mJ_per_K2_per_mol_of_atoms": 1.1, "density_g_per_cm3": 6.19, "volume_Å3_per_atom": 18.84, "magnetic_order": "none", "formation_energy_with_spin_orbit_eV_per_atom": -0.859, "band_gap_with_spin_orbit_eV": 0.0, "states_at_fermi_level_with_spin_orbit_per_eV_per_atom": 0.47, "dimensions_of_bonding": 3, "is_polar": false, "nearest_neighbours_Å": {"Pd–Al": 2.48, "Pt–Al": 2.49, "Ca–Pd": 3.27}, "neighbours": {"Ca": "6 Pd (2 at 3.27 and 4 at 3.31 Å), 2 Pt at 3.27 Å and 8 Al (4 at 3.30 and 4 at 3.36 Å)", "Pd1": "4 Al at 2.49 Å, 4 Pt at 3.06 Å and 4 Ca at 3.27 Å [distorted cuboctahedron]", "Pd2": "5 Al (1 at 2.48 and 4 at 2.53 Å) and 4 Ca at 3.31 Å", "Pt": "4 Al at 2.49 Å, 4 Pd at 3.06 Å and 4 Ca at 3.27 Å [distorted cuboctahedron]", "Al1 and Al2": "4 Pd at 2.53 Å, 4 Al at 3.06 Å and 4 Ca at 3.36 Å [distorted cuboctahedron]", "Al3": "3 Pd (1 at 2.48 and 2 at 2.49 Å), 2 Pt at 2.49 Å and 4 Ca at 3.30 Å"}, "lowest_mixture_of_other_formulas": [{"formula": "PdAl", "space_group": "P2_13", "share_of_atoms": 0.333, "formation_energy_eV_per_atom": -0.926, "structure_is_from": "the Materials Project"}, {"formula": "CaPtAl", "space_group": "Pnma", "share_of_atoms": 0.3, "formation_energy_eV_per_atom": -1.034, "structure_is_from": "the Materials Project"}, {"formula": "CaPd2Al3", "space_group": "P6/mmm", "share_of_atoms": 0.2, "formation_energy_eV_per_atom": -0.808}, {"formula": "Ca2Pd2Al", "space_group": "C2/c", "share_of_atoms": 0.167, "formation_energy_eV_per_atom": -0.787, "structure_is_from": "the Materials Project"}], "energy_above_that_mixture_meV_per_atom": 44}, "notes_on_the_results": {"notes": ["The formation energy is relative to fcc Ca, fcc Pd (ferromagnetic in r²SCAN, unlike the real metal; the moments lower that metal by about 10 meV per Pd atom), fcc Pt and fcc Al.", "No lower state came from starting with parallel spins."]}, "run_times": {"relaxation_and_ground_state": ["The learned potential PET-MAD, first guess at the structure, which DFT may not use (10 atoms): 10 s on 4 vCPUs (AMD EPYC).", "r²SCAN single point, 5 runs (10 atoms): from 12 s (64 k-points, spin-polarised) to 21 s (192 k-points, spin-polarised, light settings) on 4 vCPUs (AMD EPYC), summing to 86 s.", "r²SCAN relaxation (10 atoms, 196 k-points, 6 steps): 21 s on 4 vCPUs (AMD EPYC).", "r²SCAN single point with band energies (10 atoms, 256 k-points, bands at 126 k-points): 12 s on 16 vCPUs (AMD EPYC).", "r²SCAN single point with density of states (10 atoms, 147 k-points, 1,176-point k-mesh for the density of states): 21 s on 4 vCPUs (AMD EPYC).", "r²SCAN+SOC single point with density of states (10 atoms, 147 k-points, 1,176-point k-mesh for the density of states): 27 s on 16 vCPUs (AMD EPYC).", "Together these used 20 vCPU-minutes."]}}